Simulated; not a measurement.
{"formula": "AgCr2S4", "space_group": "Fd-3m", "property": "surface energy and work function", "of": {"face": "(1 0 0)", "terminations": ["2 S, with 2 Cr at 0.14 Å beneath it as cut", "Ag, with 2 S at 1.12 Å beneath it as cut"]}, "method": {"name": "r²SCAN on a slab", "program": "dft", "known_error": "In our r²SCAN tests on four faces of Fe and Ni, work functions were 0.25 to 1.0 eV too low, and Fe's mean surface energy matched measurement; other magnets' are untested."}, "notes": ["The slab was started in the crystal's magnetic order, and no other was tried at the face.", "The surface stress is rough: in our test on one face of a metal, it went from 0.8 to 1.9 N/m with the mesh and the thickness.", "The moments are sizes, for each element's outermost atoms, however deep those lie. Each is within a sphere whose radius is about 0.4 of its atom's shortest bond, so a change in that bond at the face changes the value by that alone.", "The cut breaks 7.8 Cr–S (2.40 Å) and 3.9 Ag–S (2.44 Å) bonds per nm², for the two new faces together.", "The slab's two sides differ, so its energy and stress are their means, and any pair of numbers is in the order of the terminations.", "The slab is bare and stoichiometric. A learned potential (PET-OMat) chose its cut and starting positions, from which r²SCAN relaxed it, with its middle held. A reconstruction may have been missed, and no other thickness was tried.", "The remaining notes are on the crystal's structure and ground state.", "Without a U, r²SCAN can turn an insulating sulfide or selenide with moments into a metal, as r²SCAN did GaV₄S₈ in our tests, though most such metals had no gap in HSE06 either.", "r²SCAN can give a metal moments that are too large, or that the real one lacks, and can choose the wrong order."], "caution": "The crystal's structure or ground state is in some doubt; see the notes after the results.", "structure": {"origin_choice": 2, "cell": {"a": 10.142}, "sites": [["Ag", "8a", 0.125, 0.125, 0.125], ["Cr", "16d", 0.5, 0.5, 0.5], ["S", "32e", 0.2641, 0.2641, 0.2641]], "relaxed_in": "r²SCAN", "starting_structure": "a calculated one from the Materials Project", "slab": {"atoms": 42, "thickness_A": 15.2, "surface_cell": {"a": 7.17, "b": 7.17, "gamma": 90.0}}}, "values": {"mean_surface_energy_J_per_m2": 0.68, "work_function_eV": [5.96, 5.0], "mean_tensile_surface_stress_averaged_over_directions_N_per_m": 0.2, "outer_atoms_move_out_from_slab_middle_A": [{"S": -0.03}, {"Ag": -0.4}], "moment_within_spheres_of_topmost_atoms_μB": [{"Cr": 2.47}, {"Cr": 2.53}], "their_moment_within_spheres_in_the_crystal_μB": [{"Cr": 2.72}, {"Cr": 2.72}]}, "ground_state": {"method": "r²SCAN", "program": "dft", "energy_above_hull_meV_per_atom": 5, "magnetic_order": "ferromagnetic"}, "notes_on_the_results": {"notes": ["Another cut of this face gives 0.67 J/m², as the mean of its two sides.", "The remaining notes are on the crystal's structure and ground state.", "Learned potentials relaxed some other structures of this formula and put them higher, and DFT didn't calculate them, so one may still be lower."]}, "run_times": {"this_property": ["The learned potential PET-OMat, first guess at the structure, which DFT may not use (14 atoms): 8 s on 4 vCPUs (AMD EPYC).", "The learned potential PET-OMat, screening and relaxations of candidate slabs, 3 runs (at most 96 atoms): from 93 s (1 face) to 7.0 min (7 faces) on 16 vCPUs (AMD EPYC), summing to 11 min.", "r²SCAN relaxation in a fixed cell, 6 runs (spin-polarised, cell with vacuum): from 46 s (28 atoms, 36 k-points, 5 steps) to 6.9 min (84 atoms, 18 k-points, 9 steps) on 16 vCPUs (AMD EPYC), summing to 20 min.", "r²SCAN single point, 11 runs (spin-polarised): from 34 s (28 atoms, 64 k-points, cell with vacuum) to 6.6 min (84 atoms, 32 k-points, cell with vacuum) on 16 vCPUs (AMD EPYC), summing to 26 min.", "Together these used 15 vCPU-hours.", "These runs were for 6 cuts of its faces together."]}}